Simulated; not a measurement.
{"formula": "MgVCl4", "space_group": "P2/m", "property": "magnetic ground state among collinear orders", "method": {"name": "r²SCAN+U+rVV10 (U = 1 eV on V)", "program": "dft", "known_error": "On oxides and halides with a U in our tests, it told rightly whether a magnet has a net moment or is an antiferromagnet in 158 of 184, missed measured ordered moments by 0.3 μB on average, and gave an order to 10 of 11 that really have none. Its competing phases and elements may have used any of our builds. Put on one zero, their energies agreed within 0.13 meV per atom in nine of ten, but about one magnetic run in fifty ended in another state."}, "notes": ["The moments are spins alone, and a site's is that within a sphere whose radius is about 0.4 of its atom's shortest bond.", "In our tests on five chlorides and bromides, the gap in r²SCAN with a U was up to 1.5 eV too narrow."], "caution": "Some of these results are doubtful; see the notes after them.", "values": {"magnetic_order": "antiferromagnetic", "kind_of_order_is_decided_in_this_method": true, "net_moment_μB_per_formula_unit": 0.0, "site_moments_μB": {"V": [2.48, -2.48]}, "list_of_orders": [{"order": "the ground state's order (spins opposed in all of the V–V pairs at 3.63 Å, all at 5.79 Å and none at 6.26 Å)", "energy_meV_per_magnetic_atom": -13.0}, {"order": "spins opposed in all of the V–V pairs at 3.63 Å, half at 5.79 Å and none at 6.26 Å", "energy_meV_per_magnetic_atom": -13.0}, {"order": "spins opposed in all of the V–V pairs at 3.63 Å, none at 5.79 Å and none at 6.26 Å", "energy_meV_per_magnetic_atom": -12.9}, {"order": "spins opposed in all of the V–V pairs at 3.63 Å, all at 5.79 Å and half at 6.26 Å", "energy_meV_per_magnetic_atom": -12.8}, {"order": "parallel spins", "energy_meV_per_magnetic_atom": 0}]}, "structure": {"cell": {"a": 6.268, "b": 3.596, "c": 5.807, "beta": 89.79}, "sites": [["Mg", "1a", 0, 0, 0], ["V", "1e", 0.5, 0.5, 0], ["Cl", "2m", 0.3331, 0, 0.7626], ["Cl", "2n", 0.1667, 0.5, 0.2364]], "relaxed_in": "r²SCAN+U+rVV10 (U = 1 eV on V)", "starting_structure": "a calculated one from the Alexandria database"}, "ground_state": {"method": "r²SCAN+U+rVV10", "program": "dft", "energy_above_hull_meV_per_atom": 0}, "notes_on_the_results": {"notes": ["By their coarse meshes of k-points, the list's energies can be several meV off.", "Spins are opposed in all of the V–V pairs at 3.60 Å. The spins form alternating (011) layers, 3.1 Å apart.", "This is the lowest state found from 17 collinear starts. The list's distances and energies, per V, are from rougher runs with fewer k-points, on the structure relaxed from parallel spins. With the two compared states relaxed and with the full k-points, this state lies 15.6 meV per V below parallel spins. The list leaves out further states, from −12.7 up."]}}